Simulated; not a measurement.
{"formula": "LaNi2Si2", "space_group": "I4/mmm", "property": "surface energy and work function", "of": {"face": "(1 0 1)", "termination": "half a plane of La, with Ni at 0.94 Å beneath it as cut"}, "method": {"name": "r²SCAN on a slab", "program": "dft", "known_error": "In our r²SCAN tests, work functions were 0.2 eV too low on average and up to 0.7 (37 faces of 16 crystals), and five elements' mean surface energies within 21% of measurement; compounds' are untested."}, "notes": ["The slab has no spin, so any moment that Ni would take up at the face is left out.", "The surface stress is rough: in our test on one face of a metal, it went from 0.8 to 1.9 N/m with the mesh and the thickness.", "The cut leaves half of one plane on each side, and a face that ends in a whole plane can have very different values.", "The cut breaks 18.5 La–Ni (3.17 Å), 18.5 La–Si (3.18 Å) and 9.3 Ni–Si (2.33 Å) bonds per nm², for the two new faces together.", "The slab is bare and stoichiometric. A learned potential (PET-OMat) chose its cut and starting positions, from which r²SCAN relaxed it. A reconstruction may have been missed, and no other thickness was tried."], "values": {"surface_energy_J_per_m2": 1.6, "work_function_eV": 2.84, "tensile_surface_stress_averaged_over_directions_N_per_m": 1.2, "outer_atoms_move_out_from_slab_middle_A": {"La": -0.16}}, "structure": {"cell": {"a": 4.097, "c": 9.703}, "sites": [["La", "2a", 0, 0, 0], ["Ni", "4d", 0, 0.5, 0.25], ["Si", "4e", 0, 0, 0.3647]], "relaxed_in": "r²SCAN", "starting_structure": "a calculated one from the Materials Project", "slab": {"atoms": 40, "thickness_A": 15.1, "surface_cell": {"a": 4.1, "b": 10.53, "gamma": 90.0}}}, "ground_state": {"method": "r²SCAN", "program": "dft", "energy_above_hull_meV_per_atom": 0, "magnetic_order": "none"}, "notes_on_the_results": {"notes": ["Another cut of this face gives 1.44 J/m²."]}, "run_times": {"this_property": ["The learned potential PET-OMat, first guess at the structure, which DFT may not use (5 atoms): 8 s on 4 vCPUs (AMD EPYC).", "The learned potential PET-OMat, screening and relaxations of candidate slabs, 3 runs (at most 112 atoms): from 28 s (1 face) to 2.3 min (12 faces) on 16 vCPUs, summing to 3.2 min.", "r²SCAN relaxation in a fixed cell, 5 runs (cell with vacuum, 5 steps): from 21 s (15 atoms, 81 k-points) to 67 s (40 atoms, 36 k-points) on 16 vCPUs (Intel Xeon), summing to 3.9 min.", "r²SCAN single point, 6 runs: from 21 s (10 atoms, 1,372 k-points) to 82 s (40 atoms, 84 k-points, cell with vacuum) on 16 vCPUs (Intel Xeon), summing to 5.5 min.", "r²SCAN single point, 4 runs: from 9 s (5 atoms, 14×14×14 k-mesh) to 38 s (15 atoms, 196 k-points, cell with vacuum) on 4 vCPUs (AMD EPYC), summing to 1.8 min.", "Together these used 3.5 vCPU-hours.", "These runs were for 5 cuts of its faces together."]}}